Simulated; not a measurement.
{"formula": "Hf3TiO8", "space_group": "I-42m", "property": "phonon spectrum", "method": {"name": "harmonic phonons by finite displacements in r²SCAN", "program": "Our DFT code for the forces and phonopy 4.13 for the interpolation, with our own scripts for the force constants and sums", "known_error": "In our tests of r²SCAN, 11 of 136 crystals with a measured structure had an imaginary mode, and in 7 crystals whose lowest mode was at 20i to 73i cm⁻¹, VASP's lay within 9 cm⁻¹ of it."}, "notes": ["The force constants are from frozen waves at 10 distinct wavevectors, on a superlattice that is at least 14 Å across.", "The LO–TO splitting is from Born charges and ε∞ found by perturbation theory in our DFT code with r²SCAN.", "The optical frequencies at Γ are without the shift of the longitudinal modes.", "The zone's boundary is listed only where a wave doubles the cell.", "The dispersion's lines are in the reciprocal axes of the conventional cell, and run from Γ up to the wave that doubles the primitive cell. At ζ = 0 the longitudinal modes have their shift for that direction.", "A negative frequency is an imaginary one.", "Wavevectors q are in the reciprocal axes of the conventional cell.", "The values leave out spin–orbit coupling.", "The remaining notes are on the crystal's structure and ground state.", "In a wide-gap oxide of Ti, V, Nb, Ta, Mo or W, the gap in r²SCAN is typically 0 to 15% below the measured edge of absorption, by our tests."], "caution": "Some of these results are doubtful; see the notes after them.", "structure": {"cell": {"a": 5.012, "c": 10.408}, "sites": [["Hf", "2a", 0, 0, 0], ["Hf", "4d", 0, 0.5, 0.25], ["Ti", "2b", 0, 0, 0.5], ["O", "8i", 0.208, 0.208, 0.1572], ["O", "8i", 0.2238, 0.2238, 0.4084]], "relaxed_in": "r²SCAN", "starting_structure": "an ordered model of a disordered alloy, made by putting other elements into a structure from the Materials Project or the Crystallography Open Database and relaxing it with the learned potential PET-OMat"}, "values": {"has_imaginary_modes": true, "most_imaginary_frequency_cm-1": -23, "most_imaginary_at": "q = (1/2, 0, 0)", "highest_frequency_cm-1": 798, "optical_frequencies_at_gamma_cm-1": [64, 81, 81, 141, 141, 145, 157, 183, 183, 203, 240, 240, 253, 293, 313, 318, 392, 392, 429, 429, 467, 500, 500, 538, 538, 545, 624, 661, 689, 704, 704, 727, 755], "highest_longitudinal_frequency_at_gamma_cm-1": 792, "frequencies_at_zone_boundary_cm-1": {"q = (1/2, 0, 1/2)": [-5, 80, 99, 102, 131, 141, 156, 157, 180, 190, 191, 195, 237, 248, 249, 274, 284, 325, 353, 381, 390, 416, 435, 467, 507, 529, 546, 550, 578, 601, 641, 660, 722, 741, 768, 798], "q = (0, 0, 1)": [13, 13, 43, 56, 56, 110, 110, 147, 160, 171, 171, 173, 218, 218, 239, 258, 302, 314, 348, 348, 435, 435, 464, 484, 513, 513, 559, 559, 592, 611, 656, 705, 705, 736, 739, 766], "q = (1/2, 1/2, 0)": [74, 82, 98, 105, 116, 123, 135, 163, 193, 222, 239, 247, 249, 251, 256, 282, 330, 358, 370, 379, 396, 404, 435, 460, 510, 542, 559, 577, 578, 580, 591, 596, 732, 754, 757, 773]}, "dispersion_cm-1": {"(ζ, 0, 0)": {"ζ = 0": [0, 0, 0, 64, 81, 108, 141, 145, 157, 183, 183, 195, 203, 240, 253, 272, 293, 313, 318, 392, 417, 429, 436, 467, 500, 502, 538, 545, 624, 661, 689, 692, 704, 727, 755, 792], "ζ = 1/2": [-23, 69, 87, 106, 125, 149, 156, 158, 181, 191, 193, 194, 226, 236, 261, 276, 282, 319, 338, 382, 405, 435, 448, 473, 492, 513, 535, 567, 570, 606, 633, 672, 703, 760, 765, 796], "ζ = 1": [13, 13, 43, 56, 56, 110, 110, 147, 160, 171, 171, 173, 218, 218, 239, 258, 302, 314, 348, 348, 435, 435, 464, 484, 513, 513, 559, 559, 592, 611, 656, 705, 705, 736, 739, 766]}, "(ζ, ζ, 0)": {"ζ = 0": [0, 0, 0, 64, 81, 108, 141, 145, 157, 183, 183, 195, 203, 240, 253, 272, 293, 313, 318, 392, 417, 429, 436, 467, 500, 502, 538, 545, 624, 661, 689, 692, 704, 727, 755, 792], "ζ = 1/4": [51, 61, 80, 110, 112, 143, 144, 158, 175, 193, 214, 218, 232, 242, 256, 265, 306, 314, 323, 394, 414, 419, 421, 484, 501, 517, 543, 548, 594, 613, 650, 655, 717, 751, 757, 791], "ζ = 1/2": [74, 82, 98, 105, 116, 123, 135, 163, 193, 222, 239, 247, 249, 251, 256, 282, 330, 358, 370, 379, 396, 404, 435, 460, 510, 542, 559, 577, 578, 580, 591, 596, 732, 754, 757, 773]}, "(0, 0, ζ)": {"ζ = 0": [0, 0, 0, 64, 81, 81, 141, 141, 145, 157, 183, 183, 208, 240, 240, 293, 313, 318, 324, 392, 392, 429, 429, 500, 500, 537, 538, 538, 624, 649, 661, 704, 704, 727, 731, 755], "ζ = 1/2": [12, 12, 52, 77, 77, 94, 126, 126, 146, 177, 177, 189, 199, 230, 230, 296, 298, 319, 363, 363, 379, 436, 436, 507, 507, 524, 549, 549, 617, 621, 659, 704, 704, 732, 735, 761], "ζ = 1": [13, 13, 43, 56, 56, 110, 110, 147, 160, 171, 171, 173, 218, 218, 239, 258, 302, 314, 348, 348, 435, 435, 464, 484, 513, 513, 559, 559, 592, 611, 656, 705, 705, 736, 739, 766]}}, "density_of_states": {"bin_width_cm-1": 40, "percent_of_modes": [1, 4, 8, 8, 8, 8, 7, 4, 4, 4, 7, 3, 4, 7, 5, 5, 2, 1, 5, 5], "percent_imaginary": 0.2}, "mean_frequency_cm-1": null, "zero_point_energy_meV_per_atom": null, "vibrational_entropy_J_per_K_mol_atoms": null, "isochoric_heat_capacity_J_per_K_mol_atoms": null}, "ground_state": {"method": "r²SCAN", "program": "our DFT code", "energy_above_hull_meV_per_atom": 35, "magnetic_order": "none"}, "notes_on_the_results": {"notes": ["There are imaginary modes at 2 of the 10 wavevectors that were calculated. The lowest calculated mode is 23i cm⁻¹ at q = (1/2, 0, 0). It has 60% of its kinetic energy on Hf and 33% on O. O moves furthest. So the crystal would probably distort at 0 K, unless zero-point motion prevents it. Heat can make such a structure stable, which harmonic phonons can't show.", "The sums over the modes don't count as values, since they need every mode to be real. With every imaginary mode, which is 0.2% of all, taken as a real one of the same size, the sums over the zone give a mean frequency of 370 cm⁻¹, a zero-point energy of 68.9 meV per atom, and at 298 K an entropy of 20.0 and a heat capacity of 18.7 J/(K·mol of atoms)."]}, "run_times": {"this_property": ["Our DFT code, r²SCAN single point, 15 runs (12 atoms, 128 k-points): 12 to 33 s each on 4 vCPUs, summing to 6.1 min.", "Our DFT code, r²SCAN single point, 101 runs: from 12 s (24 atoms, 64 k-points) to 63 s (48 atoms, 32 k-points) on 16 vCPUs (AMD EPYC), summing to 60 min.", "Our DFT code, r²SCAN DFPT permittivity and Born charges with their ground state (12 atoms, 75 k-points, 75-point k-mesh for the density and further k-points of its own for the field's response): 13 s on 4 vCPUs (AMD EPYC).", "phonopy, phonon spectrum and thermal properties from given force constants (12 atoms): 4 s on 4 vCPUs (AMD EPYC).", "phonopy, phonon density of states from given force constants (12 atoms): 3 s on 4 vCPUs (AMD EPYC).", "phonopy, phonon dispersion from given force constants (12 atoms): 2 s on 4 vCPUs (AMD EPYC).", "Together these used 16 vCPU-hours."]}}